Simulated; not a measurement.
{"formula": "FrInPb", "space_group": "P4/nmm", "property": "optical response and colour of a metal", "method": {"name": "r²SCAN", "program": "dft", "known_error": "In our tests on 21 metals, its reflectance near 633 nm missed the measured one by 4 percentage points in the median, but by 19 to 28 in copper, TiN and AuAl₂, and in an earlier test by 38 in VN."}, "notes": ["The spectrum is that of independent particles, without local fields or spin–orbit coupling. The free electrons' damping isn't calculated, but taken as 0.1 eV. The transitions between bands are smeared by 0.1 eV, and their lifetimes, which would smooth peaks and dips, are left out.", "A reflectance is a flat surface's at normal incidence, and the colour is that of its mirror reflection in daylight. They and ε are means over polarisations. The film is free-standing and has that mean ε, and the sunlight is AM1.5G. The sphere is far smaller than the wavelength, and a value for a range is a mean over photon energy. The dip is the lowest clear local minimum from 390 to 750 nm, and its place is only rough.", "The lowest plasmon is taken as the first energy at which ε₁ rises through zero with an ε₂ under 2, or under 5 if that zero is sharp. The strongest peak of energy loss can lie far higher.", "The remaining notes are on the crystal's structure and ground state.", "Nearly all the compounds of Fr from which the hull is built are copies of like elements' compounds, so a missing competing phase is likelier than usual."], "structure": {"origin_choice": 2, "cell": {"a": 5.091, "c": 9.629}, "sites": [["Fr", "2c", 0.25, 0.25, 0.3409], ["In", "2a", 0.75, 0.25, 0], ["Pb", "2c", 0.25, 0.25, 0.8116]], "relaxed_in": "r²SCAN", "starting_structure": "a guess, made by putting other elements into another crystal's structure, with its cell estimated from like compounds, by learned potentials and a fit to DFT's volumes"}, "values": {"unscreened_plasma_energy_of_free_electrons_eV": 3.18, "least_unscreened_plasma_energy_over_polarisations_eV": 0.83, "polarisation_of_plasmon_and_onset": "across c", "lowest_plasmon_eV": 7.62, "interband_onset_eV": null, "reflectance_percent": {"450 nm": 48, "550 nm": 47, "633 nm": 47, "650 nm": 48}, "permittivity_at_633_nm": {"ε1": 3.3, "ε2": 15}, "dip_in_reflectance": {"wavelength_nm": 400, "reflectance_percent": 45}, "interband_ε2": {"0.5 eV": 21, "0.75 eV": 5.8, "1 eV": 4.2, "1.25 eV": 12, "1.5 eV": 20, "2 eV": 14, "3 eV": 12, "5 eV": 2.7}, "colour_CIELAB": {"L*": 74, "a*": -1, "b*": 0, "C*": 1}, "sunlight_absorbed_by_an_opaque_piece_percent": 52, "daylight_through_a_10_nm_film_percent": 32, "width_of_hyperbolic_range_eV": 0.57, "absorption_of_a_small_sphere_in_water_um2_per_um3": {"400 to 700 nm": 17, "700 to 1350 nm": 5.3}, "mean_interband_ε2_from_800_to_2500_nm": 10}, "ground_state": {"method": "r²SCAN", "program": "dft", "energy_above_hull_meV_per_atom": 14, "magnetic_order": "none"}, "notes_on_the_results": {"notes": ["The free electrons' plasma energy is 3.18 eV (3.8 across c and 0.8 along c). The plasmon is given for light polarised across c, where the crystal conducts best. That polarisation's ε₁ first rises through zero at 0.97 eV, but with an ε₂ of 6.9 that is too damped to count as a plasmon. The lowest zero that is sharp, or has little loss, is the plasmon at 7.62 eV. By axis, the lowest plasmons are: 7.62 eV (a zero at 0.97 eV is too damped) across c and 7.87 eV (a zero at 0.17 eV is too damped) along c.", "Up to 8 eV, the mean ε₂ of the transitions between bands has a local peak of 20 at 1.5 eV. For light polarised across c, the ε₂ of the transitions between bands is already over 1 at 0.3 eV, the lowest energy that is looked at, so no onset is given. A clear window, in which it stays under 1 just above the plasmon, is looked for only where the plasmon lies under 5 eV.", "At 633 nm, by axis, ε is −0.31 + 15i across c and 11 + 13i along c. Depending on the polarisation, it reflects 50% across c and 41% along c, a contrast of 9 points.", "Between 0.5 and 5 eV, a small sphere of it in water absorbs with its most prominent peak at 0.93 eV, where its cross-section for each volume is 9.8 μm² per μm³ and ε is −3.1 + 6.9i for the polarisation that absorbs most. By 5 eV that cross-section has risen further, to 203. The sphere's plasmon needs ε₁ near −3.5 and a small ε₂.", "From 0.3 eV, the lowest energy that is looked at, to 0.87 eV the crystal is hyperbolic: ε₁ is negative for one polarisation and positive for another, and in both larger in size than ε₂. The loss matters least at 0.68 eV, where ε is −27 + 15i across c and 11 + 2.6i along c. Its upper end is set by the negative ε₁, and just beyond it ε is −7.0 + 7.4i across c.", "The remaining notes are on the crystal's structure and ground state.", "Spin–orbit coupling takes the ground state's density of states at the Fermi level from 0.27 to 0.14 per eV per atom."]}, "run_times": {"this_property": ["r²SCAN single point with independent-particle optics (6 atoms, 216 k-points, 66 empty bands, k·p interpolation between the k-points): 9.8 min on 4 vCPUs (AMD EPYC)."]}}